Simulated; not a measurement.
{"formula": "Ni5GeAs2", "space_group": "Immm", "property": "relaxed structure and formation energy", "method": {"name": "r²SCAN", "program": "dft", "known_error": "On compounds other than oxides and halides in our tests, it missed measured formation enthalpies by 0.06 eV per atom and volumes by 1.6% on average. Its competing phases and elements may have used any of our builds. Put on one zero, their energies agreed within 0.13 meV per atom in nine of ten, but about one magnetic run in fifty ended in another state."}, "notes": ["A learned potential took the relaxation's first steps, and DFT finished it. No distortion of lower symmetry was looked for, except any that an order of spins or orbitals brings, so the crystal may be unstable against one.", "The hull is built from a list of measured and predicted phases of these elements, in the same method. Most of those were relaxed by a learned potential and then loosely by DFT, which in a few left the potential's cell as it was.", "In our tests the cohesive energies of 22 transition metals missed by 0.4 eV per atom on average, and a compound carries its elements' errors in proportion.", "The states at the Fermi level are averaged over about 0.1 eV.", "A label such as Ni1 counts that element's sites, in the structure's order.", "The formation energy is relative to ferromagnetic fcc Ni, diamond Ge and black As (not its usual form).", "Our list of phases has no other structure of this formula, so none was compared."], "values": {"formation_energy_eV_per_atom": -0.229, "energy_above_hull_meV_per_atom": 58, "cohesive_energy_eV_per_atom": 4.34, "band_gap_eV": 0.0, "states_at_fermi_level_per_eV_per_atom": 0.63, "unenhanced_sommerfeld_coefficient_mJ_per_K2_per_mol_of_atoms": 1.48, "density_g_per_cm3": 8.49, "volume_Å3_per_atom": 12.62, "magnetic_order": "none", "dimensions_of_bonding": 3, "is_polar": false, "nearest_neighbours_Å": {"Ni–As": 2.33, "Ni–Ge": 2.5}, "neighbours": {"Ni1": "2 As at 2.35 Å, 2 Ge at 2.50 Å and 8 Ni at 2.55 Å", "Ni2": "3 As (1 at 2.33 and 2 at 2.43 Å), 5 Ni (2 at 2.50, 2 at 2.55 and 1 at 2.60 Å) and 2 Ge at 2.55 Å", "Ge": "10 Ni (2 at 2.50 and 8 at 2.55 Å)", "As": "7 Ni (2 at 2.33, 1 at 2.35 and 4 at 2.43 Å)"}, "shortest_distances_of_other_pairs_Å": {"Ge–Ge": 3.6}, "lowest_mixture_of_other_formulas": [{"formula": "Ni11As8", "space_group": "P4_12_12", "share_of_atoms": 0.594, "formation_energy_eV_per_atom": -0.309, "structure_is_from": "the Materials Project"}, {"formula": "Ni3Ge", "space_group": "Pm-3m", "share_of_atoms": 0.219, "formation_energy_eV_per_atom": -0.244, "structure_is_from": "the Materials Project"}, {"formula": "Ni5Ge3", "space_group": "C2/c", "share_of_atoms": 0.188, "formation_energy_eV_per_atom": -0.27, "structure_is_from": "the Materials Project"}], "energy_above_that_mixture_meV_per_atom": 58}, "structure": {"cell": {"a": 3.6, "b": 4.998, "c": 11.218}, "sites": [["Ni", "2a", 0, 0, 0], ["Ni", "8l", 0, 0.2502, 0.3841], ["Ge", "2d", 0.5, 0, 0.5], ["As", "4i", 0, 0, 0.2093]], "relaxed_in": "r²SCAN", "before_relaxation": {"source": "a calculated one from the Alexandria database", "space_group": "Immm", "cell": {"a": 3.631, "b": 5.046, "c": 11.384}, "sites": [["Ni", "2a", 0, 0, 0], ["Ni", "8l", 0, 0.251, 0.3847], ["Ge", "2d", 0.5, 0, 0.5], ["As", "4i", 0, 0, 0.2102]]}}, "notes_on_the_results": {"notes": ["Through its 2 As, Ni1 shares corners with 12 Ni (Ni–As–Ni 64 to 147°). Through its 3 As, Ni2 shares edges with 3 Ni, and corners with 12 Ni (Ni–As–Ni 64 to 147°). That count leaves out Ge.", "No lower state came from starting with parallel or opposed spins."]}, "run_times": {"relaxation_and_ground_state": ["The learned potential PET-OMat, first guess at the structure, which DFT may not use (8 atoms): 11 s on 4 vCPUs (AMD EPYC).", "r²SCAN single point, 10 runs (8 atoms): from 9 s (320 k-points, light settings) to 22 s (320 k-points, spin-polarised, light settings) on 4 vCPUs (AMD EPYC), summing to 2.7 min.", "r²SCAN single point, 2 runs (16 atoms, spin-polarised, light settings): 10 s (160 k-points) and 11 s (240 k-points) on 16 vCPUs (AMD EPYC).", "r²SCAN relaxation (8 atoms, 432 k-points, 7 steps): 11 s on 16 vCPUs (AMD EPYC).", "r²SCAN single point with band energies (8 atoms, 480 k-points, bands at 327 k-points): 10 s on 16 vCPUs (AMD EPYC).", "Together these used 23 vCPU-minutes."]}}